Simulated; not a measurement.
{"formula": "AgCuAl2O4", "space_group": "P-6m2", "property": "surface energy and band edges", "of": {"face": "(1 0 -1 0)", "terminations": ["CuO2, with 2 Al at 0.83 Å beneath it as cut", "AgO2, with 2 Al at 0.83 Å beneath it as cut"]}, "method": {"name": "r²SCAN on a slab, with HSE06 for the band edges that are marked so", "program": "dft", "known_error": "In our tests on ten faces, ionisation energies were on average 0.4 eV off in HSE06 and 0.8 in r²SCAN, and up to 1.1 and 1.7 too low (MgO), and seven faces' affinities 0.3 and 0.4 eV off on average, and up to 0.9 and 1.2; the surface energy is untested."}, "notes": ["The band edges are the crystal's own, and leave out the face's states in the gap, which either side may hold.", "The cut breaks 11.9 Al–O (1.91 Å), 5.9 Ag–Ag (2.86 Å) and 5.9 Cu–Cu (2.86 Å) bonds per nm², for the two new faces together.", "The Ag–Ag and Cu–Cu pairs were taken for bonds by their distances alone. Here those atoms are at most weakly bonded to each other, so those pairs are better read as contacts.", "The slab's two sides differ, so its energy and stress are their means, and any pair of numbers is in the order of the terminations.", "The slab is bare and stoichiometric. A learned potential (PET-OMat) chose its cut and starting positions, from which r²SCAN relaxed it, with its middle held. A reconstruction may have been missed.", "The remaining notes are on the crystal's structure and ground state.", "r²SCAN binds monovalent Cu in oxides too weakly against divalent Cu and the metal, by about 0.1 eV for each Cu atom in our test against measurement. So it makes Cu₂O unstable against CuO and Cu, though the real one is stable.", "r²SCAN puts Cu's and Ag's filled d levels too high, so such a compound's gap is typically 0.8 to 1.5 eV too narrow, and can close."], "structure": {"cell": {"a": 2.864, "c": 11.775}, "sites": [["Ag", "1a", 0, 0, 0], ["Cu", "1d", "1/3", "2/3", 0.5], ["Al", "2i", "2/3", "1/3", 0.2606], ["O", "2g", 0, 0, 0.1794], ["O", "2h", "1/3", "2/3", 0.3421]], "relaxed_in": "r²SCAN", "starting_structure": "a calculated one from the Open Quantum Materials Database", "slab": {"atoms": 64, "thickness_A": 19.8, "surface_cell": {"a": 2.86, "b": 11.78, "gamma": 90.0}}}, "values": {"mean_surface_energy_J_per_m2": 1.09, "ionisation_energy_eV": [5.07, 4.84], "electron_affinity_eV": [3.81, 3.58], "ionisation_energy_hse06_eV": [5.79, 5.51], "electron_affinity_hse06_eV": [3.44, 3.17], "filled_surface_states_above_valence_top_eV": 0.39, "mean_tensile_surface_stress_averaged_over_directions_N_per_m": 2.0, "outer_atoms_move_out_from_slab_middle_A": [{"Cu": -0.03, "O": -0.04}, {"Ag": 0.16, "O": -0.03}]}, "ground_state": {"method": "r²SCAN", "program": "dft", "energy_above_hull_meV_per_atom": 27, "magnetic_order": "none"}, "run_times": {"this_property": ["The learned potential PET-OMat, first guess at the structure, which DFT may not use (8 atoms): 10 s on 4 vCPUs (AMD EPYC).", "The learned potential PET-OMat, screening and relaxations of candidate slabs, 4 runs (at most 128 atoms): from 26 s (1 face) to 7.3 min (13 faces) on 16 vCPUs (AMD EPYC), summing to 11 min.", "r²SCAN single point, 10 runs: from 16 s (16 atoms, 209 k-points, cell with vacuum) to 7.3 min (112 atoms, 57 k-points, cell with vacuum) on 16 vCPUs, summing to 18 min.", "r²SCAN single point, 8 runs: from 8 s (8 atoms, 140 k-points) to 2.6 min (8 atoms, 3,021 k-points) on 4 vCPUs (AMD EPYC), summing to 6.0 min.", "r²SCAN relaxation in a fixed cell, 4 runs (cell with vacuum): from 19 s (40 atoms, 12 k-points, 4 steps) to 54 s (32 atoms, 104 k-points, 4 steps) on 16 vCPUs, summing to 2.2 min.", "r²SCAN relaxation in a fixed cell (16 atoms, 24 k-points, cell with vacuum, 5 steps): 18 s on 4 vCPUs (AMD EPYC).", "r²SCAN single point with band energies (64 atoms, 30 k-points, bands at 27 k-points, cell with vacuum): 54 s on 16 vCPUs (AMD EPYC).", "r²SCAN single point with band energies, 2 runs (8 atoms, bands at 1 k-point): 4 s (98 k-points) and 5 s (300 k-points) on 4 vCPUs (AMD EPYC).", "HSE06 single point with band energies (8 atoms, 300 k-points, bands at 4 k-points): 23 s on 16 vCPUs (AMD EPYC).", "HSE06 single point, 2 runs (cell with vacuum): 1.9 min (16 atoms, 35 k-points) and 7.3 min (40 atoms, 12 k-points) on 16 vCPUs (AMD EPYC).", "Together these used 12 vCPU-hours.", "These runs were for 4 cuts of its faces together."]}}